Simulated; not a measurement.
{"formula": "LiCa2LaTe4", "space_group": "P2/m", "property": "electric field gradients and quadrupole couplings", "method": {"name": "r²SCAN+rVV10", "program": "dft", "known_error": "In our tests on 74 crystals, 83 quadrupole couplings of various elements lay typically 10% from the measured ones, and within 25% four times in five, though small ones can be far off."}, "notes": ["The gradients are for atoms at rest. Vzz is the tensor's principal value of largest size. A coupling is the size of eQVzz/h, for the isotope's tabulated quadrupole moment Q (Stone, IAEA, INDC(NDS)-0833, 2021). A site's number counts its element's sites in the structure's order.", "Spin–orbit coupling is left out, which can move the gradients at and beside Te. In our tests it moved some heavy elements' by next to nothing, and Bi's in Bi₂Se₃ by over half.", "The remaining notes are on the crystal's structure and ground state.", "Without spin–orbit coupling, a narrow gap in r²SCAN+rVV10 of a compound of Sb, Te, Hg or Tl can be too wide as well as too narrow.", "With spin–orbit coupling a gap in r²SCAN+rVV10 is usually too narrow, so it needn't be nearer the real one than the gap without."], "structure": {"cell": {"a": 7.699, "b": 4.524, "c": 7.768, "beta": 109.02}, "sites": [["Li", "1a", 0, 0, 0], ["Ca", "1f", 0, 0.5, 0.5], ["Ca", "1g", 0.5, 0, 0.5], ["La", "1e", 0.5, 0.5, 0], ["Te", "2m", 0.2423, 0, 0.7502], ["Te", "2n", 0.2464, 0.5, 0.2492]], "relaxed_in": "r²SCAN+rVV10", "starting_structure": "a calculated one from the Alexandria database"}, "values": {"sites": {"Li": {"Vzz_1e21_V_per_m2": 0.017, "asymmetry": 0.28, "isotope": "7Li", "quadrupole_coupling_size_MHz": 0.016, "highest_NQR_line_MHz": 0.008}, "Ca1": {"Vzz_1e21_V_per_m2": -1.01, "asymmetry": 0.1, "isotope": "43Ca", "quadrupole_coupling_size_MHz": 0.995, "highest_NQR_line_MHz": 0.213}, "Ca2": {"Vzz_1e21_V_per_m2": 0.52, "asymmetry": 0.02, "isotope": "43Ca", "quadrupole_coupling_size_MHz": 0.51, "highest_NQR_line_MHz": 0.109}, "La": {"Vzz_1e21_V_per_m2": -4.62, "asymmetry": 0.06, "Vzz_axis": "towards a neighbouring Te", "isotope": "139La", "quadrupole_coupling_size_MHz": 23.0, "highest_NQR_line_MHz": 4.93}, "Te1": {"Vzz_1e21_V_per_m2": -2.15, "asymmetry": 0.11}, "Te2": {"Vzz_1e21_V_per_m2": -1.59, "asymmetry": 0.18}}}, "ground_state": {"method": "r²SCAN+rVV10", "program": "dft", "energy_above_hull_meV_per_atom": 36, "magnetic_order": "none"}, "run_times": {"this_property": ["r²SCAN+rVV10 single point with electric field gradients (8 atoms, 144 k-points): 17 s on 4 vCPUs (Intel Xeon)."]}}